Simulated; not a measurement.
{"material": "amorphous In₀.₆Nb₀.₄O₁.₉ on 4H-SiC", "family": "amorphous insulators on GaN and silicon carbide", "design": {"channel": "4H-SiC", "host": "In", "guest": "Nb", "share": 0.4, "nitrogen": 0}, "what": "one periodic stack of amorphous In₀.₆Nb₀.₄O₁.₉ and 4H-SiC(0001), with two interfaces", "formula": "In20Nb14C120H24O77Si120", "method": "Quenched from the melt with the learned potential PET-MAD, and partly relaxed in r²SCAN with the channel's inner planes held. The barriers use this stack's line-up, HSE06 edges for the channel, and dielectric-dependent PBE0 edges for the vibrating glass. The channel is two mirrored halves, whose backs are capped with hydrogen and face each other across a gap.", "check_against_measurements": {"summary": "Barriers for holes were compared with 18 photoemission values from three groups, mostly of simple oxides on GaN. A change of insulator within one group's values was 0.63 eV off, against 1.03 eV for predicting no change, but among the metal oxides alone it was hardly better than predicting no change. Barriers for electrons failed the same check (1.6 eV off, no better than no change), and oxynitrides, the interface's own dipole and the other properties are unchecked.", "properties": {"barrier for holes": {"bar": "missed, with an error in a change of 0.63 eV, where 0.5 was allowed and predicting no change gives 1.03", "least_change_taken_as_resolved": "0.65 eV"}}, "failed": {"barrier for electrons": "an error in a change of 1.63 eV, against a bar of 0.50 and 1.60 for predicting no change"}}, "known_limit": "Against 12 measured cases on GaN and SiC, ten of this method's conduction edges were within about 0.8 eV, as often high as low. MgO's was about 3 eV too low, and that of an oxide of Al and Ti 1.5 eV too high. So a change in the barrier for electrons between insulators was no better than predicting none.", "caveats": ["By our own rule, a cell is partly crystallised if its cations' strongest Bragg peak is over half a perfect crystal's. Glassy ones have 0.15 to 0.4 of it, and some lie between.", "The hybrid's gaps of these glasses can miss those of real films by about 2 eV either way. Silica's is 9.9 eV against a measured 8.9 (Afanas'ev and Stesmans, 2000), and MgO's barriers on GaN are 2.3 eV for holes and 0.1 for electrons, against a measured 1.2 and 2.8 (Supardan and colleagues, 2019)."], "quench_ps": 13.8, "partly_crystallised": false, "strongest_bragg_peak_of_the_cations": 0.314, "barriers_ev": {"electrons": -1.113, "holes": 2.304}, "r2scan_gap_at_one_k_point_ev": 1.007, "largest_force_left_ev_angstrom": 0.076, "structure_from_learned_potential": {"lattice_angstrom": [[9.228, 5.328, 0.0], [-9.228, 5.328, 0.0], [0.0, 0.0, 46.28]], "sites_fractional": [["Si", 0.9994, 0.5018, 0.5934], ["Si", 0.1662, 0.8341, 0.5915], ["Si", 1.0, 1.0, 0.5914], ["Si", 0.166, 0.3365, 0.5934], ["Si", 0.3335, 0.6703, 0.5914], ["Si", 0.3305, 0.1677, 0.5919], ["Si", 0.498, 0.5005, 0.5917], ["Si", 0.6674, 0.836, 0.5925], ["Si", 0.5005, 0.0023, 0.5918], ["Si", 0.6686, 0.3368, 0.5925], ["Si", 0.833, 0.6664, 0.5923], ["Si", 0.8346, 0.1691, 0.5932], ["C", 0.1661, 0.668, 0.5786], ["C", 0.3331, 0.0016, 0.5786], ["C", 0.1655, 0.1687, 0.5787], ["C", 0.3329, 0.5025, 0.5787], ["C", 0.5018, 0.8363, 0.5785], ["C", 0.4993, 0.3338, 0.5789], ["C", 0.6662, 0.6683, 0.5791], ["C", 0.8334, 0.0009, 0.579], ["C", 0.6668, 0.1689, 0.579], ["C", 0.8333, 0.5011, 0.5786], ["C", 0.9997, 0.833, 0.5784], ["C", 0.0001, 0.3355, 0.5793], ["Si", 0.1661, 0.6665, 0.5378], ["Si", 0.3333, 0.0003, 0.5377], ["Si", 0.1663, 0.1672, 0.5379], ["Si", 0.3329, 0.5003, 0.5379], ["Si", 0.5006, 0.8339, 0.5377], ["Si", 0.4999, 0.3333, 0.5379], ["Si", 0.6665, 0.667, 0.538], ["Si", 0.8333, 0.0002, 0.538], ["Si", 0.6668, 0.1673, 0.5381], ["Si", 0.8333, 0.4999, 0.538], ["Si", 0.9999, 0.8329, 0.5377], ["Si", 0.9999, 0.3337, 0.5384], ["C", 0.1667, 0.5, 0.5242], ["C", 0.3333, 0.8333, 0.5242], ["C", 0.1667, 1.0, 0.5242], ["C", 0.3333, 0.3333, 0.5242], ["C", 0.5, 0.6667, 0.5242], ["C", 0.5, 0.1667, 0.5242], ["C", 0.6667, 0.5, 0.5242], ["C", 0.8333, 0.8333, 0.5242], ["C", 0.6667, 1.0, 0.5242], ["C", 0.8333, 0.3333, 0.5242], ["C", 0.0, 0.6667, 0.5242], ["C", 0.0, 0.1667, 0.5242], ["Si", 0.1667, 0.5, 0.4833], ["Si", 0.3333, 0.8333, 0.4833], ["Si", 0.1667, 1.0, 0.4833], ["Si", 0.3333, 0.3333, 0.4833], ["Si", 0.5, 0.6667, 0.4833], ["Si", 0.5, 0.1667, 0.4833], ["Si", 0.6667, 0.5, 0.4833], ["Si", 0.8333, 0.8333, 0.4833], ["Si", 0.6667, 1.0, 0.4833], ["Si", 0.8333, 0.3333, 0.4833], ["Si", 0.0, 0.6667, 0.4833], ["Si", 0.0, 0.1667, 0.4833], ["C", 0.1667, 0.6667, 0.4697], ["C", 0.3333, 0.0, 0.4697], ["C", 0.1667, 0.1667, 0.4697], ["C", 0.3333, 0.5, 0.4697], ["C", 0.5, 0.8333, 0.4697], ["C", 0.5, 0.3333, 0.4697], ["C", 0.6667, 0.6667, 0.4697], ["C", 0.8333, 0.0, 0.4697], ["C", 0.6667, 0.1667, 0.4697], ["C", 0.8333, 0.5, 0.4697], ["C", 0.0, 0.8333, 0.4697], ["C", 0.0, 0.3333, 0.4697], ["Si", 0.1667, 0.6667, 0.4289], ["Si", 0.3333, 0.0, 0.4289], ["Si", 0.1667, 0.1667, 0.4289], ["Si", 0.3333, 0.5, 0.4289], ["Si", 0.5, 0.8333, 0.4289], ["Si", 0.5, 0.3333, 0.4289], ["Si", 0.6667, 0.6667, 0.4289], ["Si", 0.8333, 0.0, 0.4289], ["Si", 0.6667, 0.1667, 0.4289], ["Si", 0.8333, 0.5, 0.4289], ["Si", 0.0, 0.8333, 0.4289], ["Si", 0.0, 0.3333, 0.4289], ["C", 1.0, 0.5, 0.4154], ["C", 0.1667, 0.8333, 0.4154], ["C", 0.0, 0.0, 0.4154], ["C", 0.1667, 0.3333, 0.4154], ["C", 0.3333, 0.6667, 0.4154], ["C", 0.3333, 0.1667, 0.4154], ["C", 0.5, 0.5, 0.4154], ["C", 0.6667, 0.8333, 0.4154], ["C", 0.5, 1.0, 0.4154], ["C", 0.6667, 0.3333, 0.4154], ["C", 0.8333, 0.6667, 0.4154], ["C", 0.8333, 0.1667, 0.4154], ["Si", 1.0, 0.5, 0.3745], ["Si", 0.1667, 0.8333, 0.3745], ["Si", 0.0, 0.0, 0.3745], ["Si", 0.1667, 0.3333, 0.3745], ["Si", 0.3333, 0.6667, 0.3745], ["Si", 0.3333, 0.1667, 0.3745], ["Si", 0.5, 0.5, 0.3745], ["Si", 0.6667, 0.8333, 0.3745], ["Si", 0.5, 1.0, 0.3745], ["Si", 0.6667, 0.3333, 0.3745], ["Si", 0.8333, 0.6667, 0.3745], ["Si", 0.8333, 0.1667, 0.3745], ["C", 0.1667, 0.6667, 0.3609], ["C", 0.3333, 0.0, 0.3609], ["C", 0.1667, 0.1667, 0.3609], ["C", 0.3333, 0.5, 0.3609], ["C", 0.5, 0.8333, 0.3609], ["C", 0.5, 0.3333, 0.3609], ["C", 0.6667, 0.6667, 0.3609], ["C", 0.8333, 0.0, 0.3609], ["C", 0.6667, 0.1667, 0.3609], ["C", 0.8333, 0.5, 0.3609], ["C", 0.0, 0.8333, 0.3609], ["C", 0.0, 0.3333, 0.3609], ["H", 0.1667, 0.6667, 0.3378], ["H", 0.3333, 0.0, 0.3378], ["H", 0.1667, 0.1667, 0.3378], ["H", 0.3333, 0.5, 0.3378], ["H", 0.5, 0.8333, 0.3378], ["H", 0.5, 0.3333, 0.3378], ["H", 0.6667, 0.6667, 0.3378], ["H", 0.8333, 0.0, 0.3378], ["H", 0.6667, 0.1667, 0.3378], ["H", 0.8333, 0.5, 0.3378], ["H", 0.0, 0.8333, 0.3378], ["H", 0.0, 0.3333, 0.3378], ["Si", 0.999, 0.5038, 0.0003], ["Si", 0.165, 0.8358, 0.0003], ["Si", 0.9962, 0.9992, 0.9994], ["Si", 0.161, 0.3317, 0.9998], ["Si", 0.3301, 0.6684, 0.0002], ["Si", 0.3295, 0.1644, 0.9989], ["Si", 0.4968, 0.4987, 0.9984], ["Si", 0.6604, 0.8313, 0.9996], ["Si", 0.4977, 0.9975, 0.0004], ["Si", 0.6672, 0.333, 0.9981], ["Si", 0.8325, 0.6681, 0.9997], ["Si", 0.8253, 0.1645, 0.9992], ["C", 0.1646, 0.6691, 0.0141], ["C", 0.3321, 0.0004, 0.0134], ["C", 0.1637, 0.1661, 0.0131], ["C", 0.3295, 0.4987, 0.0132], ["C", 0.4975, 0.8323, 0.0143], ["C", 0.4987, 0.3319, 0.0118], ["C", 0.6642, 0.666, 0.0128], ["C", 0.8294, 0.9992, 0.013], ["C", 0.6628, 0.1665, 0.0135], ["C", 0.8305, 0.5002, 0.0133], ["C", 0.9982, 0.8347, 0.0138], ["C", 0.9948, 0.3327, 0.0128], ["Si", 0.1664, 0.6672, 0.0545], ["Si", 0.3332, 0.0001, 0.0542], ["Si", 0.1663, 0.1666, 0.054], ["Si", 0.3328, 0.4996, 0.0539], ["Si", 0.4998, 0.8331, 0.0545], ["Si", 0.4999, 0.333, 0.0534], ["Si", 0.6662, 0.6666, 0.0538], ["Si", 0.8327, 0.9998, 0.0539], ["Si", 0.6661, 0.1669, 0.0541], ["Si", 0.8325, 0.4998, 0.0541], ["Si", 0.9997, 0.8336, 0.0543], ["Si", 0.999, 0.3332, 0.054], ["C", 0.1667, 0.5, 0.0679], ["C", 0.3333, 0.8333, 0.0679], ["C", 0.1667, 1.0, 0.0679], ["C", 0.3333, 0.3333, 0.0679], ["C", 0.5, 0.6667, 0.0679], ["C", 0.5, 0.1667, 0.0679], ["C", 0.6667, 0.5, 0.0679], ["C", 0.8333, 0.8333, 0.0679], ["C", 0.6667, 1.0, 0.0679], ["C", 0.8333, 0.3333, 0.0679], ["C", 0.0, 0.6667, 0.0679], ["C", 0.0, 0.1667, 0.0679], ["Si", 0.1667, 0.5, 0.1088], ["Si", 0.3333, 0.8333, 0.1088], ["Si", 0.1667, 1.0, 0.1088], ["Si", 0.3333, 0.3333, 0.1088], ["Si", 0.5, 0.6667, 0.1088], ["Si", 0.5, 0.1667, 0.1088], ["Si", 0.6667, 0.5, 0.1088], ["Si", 0.8333, 0.8333, 0.1088], ["Si", 0.6667, 1.0, 0.1088], ["Si", 0.8333, 0.3333, 0.1088], ["Si", 0.0, 0.6667, 0.1088], ["Si", 0.0, 0.1667, 0.1088], ["C", 0.1667, 0.6667, 0.1224], ["C", 0.3333, 0.0, 0.1224], ["C", 0.1667, 0.1667, 0.1224], ["C", 0.3333, 0.5, 0.1224], ["C", 0.5, 0.8333, 0.1224], ["C", 0.5, 0.3333, 0.1224], ["C", 0.6667, 0.6667, 0.1224], ["C", 0.8333, 0.0, 0.1224], ["C", 0.6667, 0.1667, 0.1224], ["C", 0.8333, 0.5, 0.1224], ["C", 0.0, 0.8333, 0.1224], ["C", 0.0, 0.3333, 0.1224], ["Si", 0.1667, 0.6667, 0.1632], ["Si", 0.3333, 0.0, 0.1632], ["Si", 0.1667, 0.1667, 0.1632], ["Si", 0.3333, 0.5, 0.1632], ["Si", 0.5, 0.8333, 0.1632], ["Si", 0.5, 0.3333, 0.1632], ["Si", 0.6667, 0.6667, 0.1632], ["Si", 0.8333, 0.0, 0.1632], ["Si", 0.6667, 0.1667, 0.1632], ["Si", 0.8333, 0.5, 0.1632], ["Si", 0.0, 0.8333, 0.1632], ["Si", 0.0, 0.3333, 0.1632], ["C", 1.0, 0.5, 0.1767], ["C", 0.1667, 0.8333, 0.1767], ["C", 0.0, 0.0, 0.1767], ["C", 0.1667, 0.3333, 0.1767], ["C", 0.3333, 0.6667, 0.1767], ["C", 0.3333, 0.1667, 0.1767], ["C", 0.5, 0.5, 0.1767], ["C", 0.6667, 0.8333, 0.1767], ["C", 0.5, 1.0, 0.1767], ["C", 0.6667, 0.3333, 0.1767], ["C", 0.8333, 0.6667, 0.1767], ["C", 0.8333, 0.1667, 0.1767], ["Si", 1.0, 0.5, 0.2176], ["Si", 0.1667, 0.8333, 0.2176], ["Si", 0.0, 0.0, 0.2176], ["Si", 0.1667, 0.3333, 0.2176], ["Si", 0.3333, 0.6667, 0.2176], ["Si", 0.3333, 0.1667, 0.2176], ["Si", 0.5, 0.5, 0.2176], ["Si", 0.6667, 0.8333, 0.2176], ["Si", 0.5, 1.0, 0.2176], ["Si", 0.6667, 0.3333, 0.2176], ["Si", 0.8333, 0.6667, 0.2176], ["Si", 0.8333, 0.1667, 0.2176], ["C", 0.1667, 0.6667, 0.2312], ["C", 0.3333, 0.0, 0.2312], ["C", 0.1667, 0.1667, 0.2312], ["C", 0.3333, 0.5, 0.2312], ["C", 0.5, 0.8333, 0.2312], ["C", 0.5, 0.3333, 0.2312], ["C", 0.6667, 0.6667, 0.2312], ["C", 0.8333, 0.0, 0.2312], ["C", 0.6667, 0.1667, 0.2312], ["C", 0.8333, 0.5, 0.2312], ["C", 0.0, 0.8333, 0.2312], ["C", 0.0, 0.3333, 0.2312], ["H", 0.1667, 0.6667, 0.2544], ["H", 0.3333, 0.0, 0.2544], ["H", 0.1667, 0.1667, 0.2544], ["H", 0.3333, 0.5, 0.2544], ["H", 0.5, 0.8333, 0.2544], ["H", 0.5, 0.3333, 0.2544], ["H", 0.6667, 0.6667, 0.2544], ["H", 0.8333, 0.0, 0.2544], ["H", 0.6667, 0.1667, 0.2544], ["H", 0.8333, 0.5, 0.2544], ["H", 0.0, 0.8333, 0.2544], ["H", 0.0, 0.3333, 0.2544], ["O", 0.1741, 0.8436, 0.6278], ["O", 0.4152, 0.0121, 0.7914], ["In", 0.0483, 0.0156, 0.7807], ["In", 0.6563, 0.6675, 0.6524], ["O", 0.646, 0.1614, 0.6801], ["In", 0.4267, 0.2092, 0.7774], ["O", 0.1511, 0.3292, 0.964], ["O", 0.8606, 0.5359, 0.9184], ["O", 0.2389, 0.214, 0.7861], ["O", 0.93, 0.3134, 0.9165], ["O", 0.9334, 0.0651, 0.8097], ["Nb", 0.2884, 0.8417, 0.7667], ["O", 0.0393, 0.2424, 0.7407], ["O", 0.8329, 0.1662, 0.6279], ["O", 0.7305, 0.5734, 0.6809], ["O", 0.0051, 0.5248, 0.9651], ["O", 0.1719, 0.3431, 0.6282], ["O", 0.4956, 0.4991, 0.6273], ["O", 0.602, 0.8509, 0.8085], ["In", 0.5559, 0.0451, 0.7177], ["O", 0.3956, 0.0764, 0.7382], ["O", 0.4906, 0.4983, 0.9636], ["O", 0.3126, 0.1457, 0.9637], ["O", 0.0019, 0.5133, 0.6281], ["O", 0.9153, 0.4986, 0.7003], ["In", 0.5007, 0.179, 0.6534], ["O", 0.51, 0.5848, 0.8467], ["In", 0.8516, 0.501, 0.6563], ["In", 0.4069, 0.6586, 0.8179], ["Nb", 0.9796, 0.7638, 0.8329], ["O", 0.651, 0.6401, 0.9051], ["O", 0.1247, 0.7911, 0.8592], ["O", 0.8276, 0.6627, 0.6276], ["In", 0.9715, 0.3921, 0.7303], ["O", 0.2046, 0.5212, 0.7355], ["O", 0.7263, 0.6257, 0.7386], ["O", 0.1371, 0.1446, 0.9158], ["In", 0.3238, 0.5087, 0.944], ["Nb", 0.4934, 0.515, 0.8837], ["O", 0.6515, 0.8308, 0.9639], ["O", 0.8126, 0.9793, 0.6903], ["O", 0.0541, 0.0099, 0.7351], ["Nb", 0.5053, 0.1841, 0.8795], ["O", 0.5352, 0.2132, 0.8406], ["In", 0.6999, 0.0204, 0.6572], ["In", 0.7961, 0.7945, 0.9344], ["O", 0.3238, 0.1655, 0.6278], ["O", 0.3349, 0.6925, 0.6267], ["In", 0.9735, 0.1633, 0.9366], ["O", 0.3202, 0.0275, 0.905], ["In", 0.9291, 0.6863, 0.7193], ["Nb", 0.0256, 0.6721, 0.9372], ["Nb", 0.294, 0.7985, 0.8792], ["O", 0.4898, 0.865, 0.6795], ["Nb", 0.5984, 0.9536, 0.9335], ["Nb", 0.1172, 0.9681, 0.6568], ["In", 0.2541, 0.3885, 0.7605], ["O", 0.6895, 0.3378, 0.8888], ["Nb", 0.7896, 0.4104, 0.7969], ["O", 0.7792, 0.9076, 0.7539], ["In", 0.5769, 0.0445, 0.824], ["O", 0.8861, 0.5601, 0.826], ["O", 0.4399, 0.9737, 0.8627], ["O", 0.2643, 0.7033, 0.7918], ["O", 0.099, 0.8738, 0.802], ["O", 0.4435, 0.293, 0.6829], ["O", 0.8461, 0.6768, 0.9645], ["O", 0.4958, 0.9987, 0.6278], ["O", 0.6834, 0.3331, 0.9627], ["O", 0.5006, 0.9851, 0.9654], ["O", 0.723, 0.0204, 0.8524], ["In", 0.3217, 0.3552, 0.656], ["O", 0.6662, 0.8375, 0.6289], ["O", 0.671, 0.3427, 0.6284], ["O", 0.1558, 0.1393, 0.6771], ["O", 0.3914, 0.3339, 0.7378], ["O", 0.6152, 0.1224, 0.9149], ["O", 0.3254, 0.6731, 0.9655], ["O", 0.2041, 0.6763, 0.6803], ["O", 0.4279, 0.839, 0.739], ["O", 0.8071, 0.7623, 0.8065], ["O", 0.3355, 0.5088, 0.9009], ["O", 0.0026, 0.8272, 0.6818], ["O", 0.1685, 0.6913, 0.912], ["O", 0.7736, 0.1536, 0.7314], ["In", 0.6585, 0.6988, 0.7742], ["Nb", 0.774, 0.3294, 0.9259], ["O", 0.749, 0.2265, 0.8031], ["O", 0.3029, 0.6742, 0.8545], ["O", 0.4591, 0.8284, 0.9091], ["O", 0.9048, 0.471, 0.7646], ["O", 0.1226, 0.7821, 0.7445], ["Nb", 0.8797, 0.0476, 0.7274], ["In", 0.3597, 0.6673, 0.7081], ["In", 0.5625, 0.4754, 0.7113], ["O", 0.7811, 0.9741, 0.9186], ["O", 0.0055, 0.9858, 0.6268], ["O", 0.9946, 0.9997, 0.9638], ["O", 0.4518, 0.5622, 0.6848], ["O", 0.6166, 0.3955, 0.7848], ["In", 0.2667, 0.1345, 0.7145], ["O", 0.1595, 0.8418, 0.9646], ["O", 0.8095, 0.1575, 0.9639], ["O", 0.4373, 0.5649, 0.7807], ["Nb", 0.1892, 0.0249, 0.9325], ["Nb", 0.3176, 0.813, 0.655], ["Nb", 0.7935, 0.9235, 0.8319], ["O", 0.4293, 0.311, 0.8843], ["O", 0.3042, 0.9842, 0.6727], ["O", 0.0129, 0.8386, 0.9204], ["O", 0.8994, 0.8568, 0.8558]]}, "structure_after_r2scan": {"lattice_angstrom": [[9.228, 5.328, 0.0], [-9.228, 5.328, 0.0], [0.0, 0.0, 46.28]], "sites_fractional": [["Si", 0.0014, 0.5009, 0.5931], ["Si", 0.1679, 0.833, 0.5913], ["Si", 0.0008, 0.9987, 0.5913], ["Si", 0.1669, 0.3349, 0.5937], ["Si", 0.3342, 0.6687, 0.5913], ["Si", 0.3315, 0.166, 0.5917], ["Si", 0.4995, 0.4997, 0.5919], ["Si", 0.6682, 0.8339, 0.5922], ["Si", 0.5015, 0.0002, 0.5916], ["Si", 0.6698, 0.3355, 0.5923], ["Si", 0.8343, 0.6654, 0.5921], ["Si", 0.8359, 0.1685, 0.5931], ["C", 0.1675, 0.6672, 0.5785], ["C", 0.3344, 0.0004, 0.5786], ["C", 0.1664, 0.1674, 0.5788], ["C", 0.3338, 0.5011, 0.579], ["C", 0.5024, 0.8345, 0.5786], ["C", 0.5002, 0.3328, 0.5791], ["C", 0.6672, 0.6669, 0.579], ["C", 0.8344, 0.0001, 0.5791], ["C", 0.6676, 0.1674, 0.579], ["C", 0.8347, 0.5001, 0.5785], ["C", 0.001, 0.8321, 0.5784], ["C", 0.0014, 0.3345, 0.5793], ["Si", 0.1664, 0.6664, 0.5377], ["Si", 0.3335, 0.0001, 0.5377], ["Si", 0.1664, 0.167, 0.5379], ["Si", 0.333, 0.5001, 0.538], ["Si", 0.5007, 0.8336, 0.5377], ["Si", 0.5, 0.3331, 0.5379], ["Si", 0.6666, 0.6667, 0.5379], ["Si", 0.8335, 0.0001, 0.538], ["Si", 0.6669, 0.1669, 0.538], ["Si", 0.8335, 0.4997, 0.5379], ["Si", 0.0002, 0.8327, 0.5376], ["Si", 0.0003, 0.3335, 0.5383], ["C", 0.1667, 0.5, 0.5242], ["C", 0.3333, 0.8333, 0.5242], ["C", 0.1667, 1.0, 0.5242], ["C", 0.3333, 0.3333, 0.5242], ["C", 0.5, 0.6667, 0.5242], ["C", 0.5, 0.1667, 0.5242], ["C", 0.6667, 0.5, 0.5242], ["C", 0.8333, 0.8333, 0.5242], ["C", 0.6667, 1.0, 0.5242], ["C", 0.8333, 0.3333, 0.5242], ["C", 0.0, 0.6667, 0.5242], ["C", 0.0, 0.1667, 0.5242], ["Si", 0.1667, 0.5, 0.4833], ["Si", 0.3333, 0.8333, 0.4833], ["Si", 0.1667, 1.0, 0.4833], ["Si", 0.3333, 0.3333, 0.4833], ["Si", 0.5, 0.6667, 0.4833], ["Si", 0.5, 0.1667, 0.4833], ["Si", 0.6667, 0.5, 0.4833], ["Si", 0.8333, 0.8333, 0.4833], ["Si", 0.6667, 1.0, 0.4833], ["Si", 0.8333, 0.3333, 0.4833], ["Si", 0.0, 0.6667, 0.4833], ["Si", 0.0, 0.1667, 0.4833], ["C", 0.1667, 0.6667, 0.4697], ["C", 0.3333, 0.0, 0.4697], ["C", 0.1667, 0.1667, 0.4697], ["C", 0.3333, 0.5, 0.4697], ["C", 0.5, 0.8333, 0.4697], ["C", 0.5, 0.3333, 0.4697], ["C", 0.6667, 0.6667, 0.4697], ["C", 0.8333, 0.0, 0.4697], ["C", 0.6667, 0.1667, 0.4697], ["C", 0.8333, 0.5, 0.4697], ["C", 0.0, 0.8333, 0.4697], ["C", 0.0, 0.3333, 0.4697], ["Si", 0.1667, 0.6667, 0.4289], ["Si", 0.3333, 0.0, 0.4289], ["Si", 0.1667, 0.1667, 0.4289], ["Si", 0.3333, 0.5, 0.4289], ["Si", 0.5, 0.8333, 0.4289], ["Si", 0.5, 0.3333, 0.4289], ["Si", 0.6667, 0.6667, 0.4289], ["Si", 0.8333, 0.0, 0.4289], ["Si", 0.6667, 0.1667, 0.4289], ["Si", 0.8333, 0.5, 0.4289], ["Si", 0.0, 0.8333, 0.4289], ["Si", 0.0, 0.3333, 0.4289], ["C", 1.0, 0.5, 0.4154], ["C", 0.1667, 0.8333, 0.4154], ["C", 0.0, 0.0, 0.4154], ["C", 0.1667, 0.3333, 0.4154], ["C", 0.3333, 0.6667, 0.4154], ["C", 0.3333, 0.1667, 0.4154], ["C", 0.5, 0.5, 0.4154], ["C", 0.6667, 0.8333, 0.4154], ["C", 0.5, 1.0, 0.4154], ["C", 0.6667, 0.3333, 0.4154], ["C", 0.8333, 0.6667, 0.4154], ["C", 0.8333, 0.1667, 0.4154], ["Si", 1.0, 0.5, 0.3745], ["Si", 0.1667, 0.8333, 0.3745], ["Si", 0.0, 0.0, 0.3745], ["Si", 0.1667, 0.3333, 0.3745], ["Si", 0.3333, 0.6667, 0.3745], ["Si", 0.3333, 0.1667, 0.3745], ["Si", 0.5, 0.5, 0.3745], ["Si", 0.6667, 0.8333, 0.3745], ["Si", 0.5, 1.0, 0.3745], ["Si", 0.6667, 0.3333, 0.3745], ["Si", 0.8333, 0.6667, 0.3745], ["Si", 0.8333, 0.1667, 0.3745], ["C", 0.1667, 0.6667, 0.3609], ["C", 0.3333, 0.0, 0.3609], ["C", 0.1667, 0.1667, 0.3609], ["C", 0.3333, 0.5, 0.3609], ["C", 0.5, 0.8333, 0.3609], ["C", 0.5, 0.3333, 0.3609], ["C", 0.6667, 0.6667, 0.3609], ["C", 0.8333, 0.0, 0.3609], ["C", 0.6667, 0.1667, 0.3609], ["C", 0.8333, 0.5, 0.3609], ["C", 0.0, 0.8333, 0.3609], ["C", 0.0, 0.3333, 0.3609], ["H", 0.1667, 0.6667, 0.3378], ["H", 0.3333, 0.0, 0.3378], ["H", 0.1667, 0.1667, 0.3378], ["H", 0.3333, 0.5, 0.3378], ["H", 0.5, 0.8333, 0.3378], ["H", 0.5, 0.3333, 0.3378], ["H", 0.6667, 0.6667, 0.3378], ["H", 0.8333, 0.0, 0.3378], ["H", 0.6667, 0.1667, 0.3378], ["H", 0.8333, 0.5, 0.3378], ["H", 0.0, 0.8333, 0.3378], ["H", 0.0, 0.3333, 0.3378], ["Si", 0.9999, 0.5024, 0.0005], ["Si", 0.1664, 0.8347, 0.0006], ["Si", 0.9982, 0.9983, 0.9998], ["Si", 0.1633, 0.3313, 0.0001], ["Si", 0.331, 0.6677, 0.0005], ["Si", 0.3309, 0.1637, 0.9995], ["Si", 0.4989, 0.4989, 0.9985], ["Si", 0.6627, 0.8305, 0.0004], ["Si", 0.4996, 0.9969, 0.0012], ["Si", 0.6684, 0.3325, 0.9986], ["Si", 0.8347, 0.667, 0.9999], ["Si", 0.827, 0.1642, 0.9996], ["C", 0.1653, 0.6679, 0.0141], ["C", 0.3334, 0.9995, 0.0135], ["C", 0.1652, 0.1656, 0.0132], ["C", 0.3313, 0.4986, 0.0132], ["C", 0.4987, 0.8313, 0.0146], ["C", 0.4999, 0.3317, 0.0118], ["C", 0.6663, 0.6653, 0.0128], ["C", 0.8314, 0.9991, 0.013], ["C", 0.6644, 0.1662, 0.0137], ["C", 0.8322, 0.4995, 0.0134], ["C", 0.9997, 0.8339, 0.0138], ["C", 0.9965, 0.3321, 0.0127], ["Si", 0.1663, 0.667, 0.0546], ["Si", 0.3333, 0.9999, 0.0544], ["Si", 0.1665, 0.1664, 0.0542], ["Si", 0.333, 0.4996, 0.054], ["Si", 0.4998, 0.8327, 0.0547], ["Si", 0.5001, 0.3329, 0.0535], ["Si", 0.6666, 0.6663, 0.054], ["Si", 0.833, 0.9999, 0.0541], ["Si", 0.6664, 0.1668, 0.0543], ["Si", 0.8328, 0.4998, 0.0542], ["Si", 0.9999, 0.8334, 0.0544], ["Si", 0.9991, 0.333, 0.0541], ["C", 0.1667, 0.5, 0.0679], ["C", 0.3333, 0.8333, 0.0679], ["C", 0.1667, 1.0, 0.0679], ["C", 0.3333, 0.3333, 0.0679], ["C", 0.5, 0.6667, 0.0679], ["C", 0.5, 0.1667, 0.0679], ["C", 0.6667, 0.5, 0.0679], ["C", 0.8333, 0.8333, 0.0679], ["C", 0.6667, 1.0, 0.0679], ["C", 0.8333, 0.3333, 0.0679], ["C", 0.0, 0.6667, 0.0679], ["C", 0.0, 0.1667, 0.0679], ["Si", 0.1667, 0.5, 0.1088], ["Si", 0.3333, 0.8333, 0.1088], ["Si", 0.1667, 1.0, 0.1088], ["Si", 0.3333, 0.3333, 0.1088], ["Si", 0.5, 0.6667, 0.1088], ["Si", 0.5, 0.1667, 0.1088], ["Si", 0.6667, 0.5, 0.1088], ["Si", 0.8333, 0.8333, 0.1088], ["Si", 0.6667, 1.0, 0.1088], ["Si", 0.8333, 0.3333, 0.1088], ["Si", 0.0, 0.6667, 0.1088], ["Si", 0.0, 0.1667, 0.1088], ["C", 0.1667, 0.6667, 0.1224], ["C", 0.3333, 0.0, 0.1224], ["C", 0.1667, 0.1667, 0.1224], ["C", 0.3333, 0.5, 0.1224], ["C", 0.5, 0.8333, 0.1224], ["C", 0.5, 0.3333, 0.1224], ["C", 0.6667, 0.6667, 0.1224], ["C", 0.8333, 0.0, 0.1224], ["C", 0.6667, 0.1667, 0.1224], ["C", 0.8333, 0.5, 0.1224], ["C", 0.0, 0.8333, 0.1224], ["C", 0.0, 0.3333, 0.1224], ["Si", 0.1667, 0.6667, 0.1632], ["Si", 0.3333, 0.0, 0.1632], ["Si", 0.1667, 0.1667, 0.1632], ["Si", 0.3333, 0.5, 0.1632], ["Si", 0.5, 0.8333, 0.1632], ["Si", 0.5, 0.3333, 0.1632], ["Si", 0.6667, 0.6667, 0.1632], ["Si", 0.8333, 0.0, 0.1632], ["Si", 0.6667, 0.1667, 0.1632], ["Si", 0.8333, 0.5, 0.1632], ["Si", 0.0, 0.8333, 0.1632], ["Si", 0.0, 0.3333, 0.1632], ["C", 1.0, 0.5, 0.1767], ["C", 0.1667, 0.8333, 0.1767], ["C", 0.0, 0.0, 0.1767], ["C", 0.1667, 0.3333, 0.1767], ["C", 0.3333, 0.6667, 0.1767], ["C", 0.3333, 0.1667, 0.1767], ["C", 0.5, 0.5, 0.1767], ["C", 0.6667, 0.8333, 0.1767], ["C", 0.5, 1.0, 0.1767], ["C", 0.6667, 0.3333, 0.1767], ["C", 0.8333, 0.6667, 0.1767], ["C", 0.8333, 0.1667, 0.1767], ["Si", 1.0, 0.5, 0.2176], ["Si", 0.1667, 0.8333, 0.2176], ["Si", 0.0, 0.0, 0.2176], ["Si", 0.1667, 0.3333, 0.2176], ["Si", 0.3333, 0.6667, 0.2176], ["Si", 0.3333, 0.1667, 0.2176], ["Si", 0.5, 0.5, 0.2176], ["Si", 0.6667, 0.8333, 0.2176], ["Si", 0.5, 1.0, 0.2176], ["Si", 0.6667, 0.3333, 0.2176], ["Si", 0.8333, 0.6667, 0.2176], ["Si", 0.8333, 0.1667, 0.2176], ["C", 0.1667, 0.6667, 0.2312], ["C", 0.3333, 0.0, 0.2312], ["C", 0.1667, 0.1667, 0.2312], ["C", 0.3333, 0.5, 0.2312], ["C", 0.5, 0.8333, 0.2312], ["C", 0.5, 0.3333, 0.2312], ["C", 0.6667, 0.6667, 0.2312], ["C", 0.8333, 0.0, 0.2312], ["C", 0.6667, 0.1667, 0.2312], ["C", 0.8333, 0.5, 0.2312], ["C", 0.0, 0.8333, 0.2312], ["C", 0.0, 0.3333, 0.2312], ["H", 0.1667, 0.6667, 0.2544], ["H", 0.3333, 0.0, 0.2544], ["H", 0.1667, 0.1667, 0.2544], ["H", 0.3333, 0.5, 0.2544], ["H", 0.5, 0.8333, 0.2544], ["H", 0.5, 0.3333, 0.2544], ["H", 0.6667, 0.6667, 0.2544], ["H", 0.8333, 0.0, 0.2544], ["H", 0.6667, 0.1667, 0.2544], ["H", 0.8333, 0.5, 0.2544], ["H", 0.0, 0.8333, 0.2544], ["H", 0.0, 0.3333, 0.2544], ["O", 0.1786, 0.8421, 0.6279], ["O", 0.4633, 0.0242, 0.7909], ["In", 0.0632, 0.9897, 0.777], ["In", 0.6624, 0.6666, 0.6525], ["O", 0.6501, 0.1569, 0.6802], ["In", 0.4474, 0.2095, 0.7766], ["O", 0.1562, 0.3288, 0.9642], ["O", 0.8683, 0.5339, 0.9185], ["O", 0.2487, 0.194, 0.7831], ["O", 0.9437, 0.3152, 0.9172], ["O", 0.9471, 0.0681, 0.8012], ["Nb", 0.3097, 0.8448, 0.7687], ["O", 0.0539, 0.2222, 0.7361], ["O", 0.8362, 0.1682, 0.6278], ["O", 0.7394, 0.5695, 0.6799], ["O", 0.0054, 0.5194, 0.9648], ["O", 0.1725, 0.3389, 0.6286], ["O", 0.4987, 0.4989, 0.6276], ["O", 0.6429, 0.7946, 0.8063], ["In", 0.5682, 0.0347, 0.7176], ["O", 0.4041, 0.0628, 0.7388], ["O", 0.4956, 0.5014, 0.9636], ["O", 0.3145, 0.1435, 0.9641], ["O", 0.0085, 0.5136, 0.6278], ["O", 0.9272, 0.4885, 0.6989], ["In", 0.5064, 0.1748, 0.6528], ["O", 0.4987, 0.5377, 0.8466], ["In", 0.8563, 0.4974, 0.6554], ["In", 0.4283, 0.6372, 0.8169], ["Nb", 0.0344, 0.7786, 0.829], ["O", 0.6577, 0.6441, 0.9041], ["O", 0.1637, 0.7999, 0.8572], ["O", 0.8306, 0.6615, 0.6274], ["In", 0.983, 0.3717, 0.7268], ["O", 0.2159, 0.5037, 0.7337], ["O", 0.7501, 0.602, 0.7382], ["O", 0.1425, 0.1374, 0.9158], ["In", 0.3277, 0.5105, 0.9445], ["Nb", 0.496, 0.5053, 0.8855], ["O", 0.6567, 0.8305, 0.9645], ["O", 0.8203, 0.9653, 0.6862], ["O", 0.0581, 0.9827, 0.7318], ["Nb", 0.5142, 0.1841, 0.8837], ["O", 0.5287, 0.2157, 0.8443], ["In", 0.7031, 0.0164, 0.656], ["In", 0.8017, 0.7907, 0.9349], ["O", 0.3252, 0.1613, 0.6278], ["O", 0.3352, 0.6887, 0.6269], ["In", 0.9836, 0.1626, 0.9373], ["O", 0.3307, 0.0198, 0.9071], ["In", 0.9557, 0.6803, 0.7187], ["Nb", 0.0347, 0.67, 0.9368], ["Nb", 0.326, 0.7983, 0.8808], ["O", 0.4963, 0.8617, 0.6791], ["Nb", 0.6113, 0.9551, 0.9358], ["Nb", 0.12, 0.9641, 0.656], ["In", 0.2648, 0.3705, 0.7582], ["O", 0.7029, 0.3331, 0.8899], ["Nb", 0.8216, 0.4214, 0.7953], ["O", 0.7682, 0.8778, 0.7466], ["In", 0.5965, 0.0739, 0.8276], ["O", 0.9293, 0.5762, 0.8227], ["O", 0.4695, 0.9813, 0.8663], ["O", 0.3007, 0.7065, 0.7923], ["O", 0.1701, 0.8884, 0.7991], ["O", 0.45, 0.2897, 0.6818], ["O", 0.8508, 0.6736, 0.9645], ["O", 0.4976, 0.9946, 0.6279], ["O", 0.6869, 0.3328, 0.9632], ["O", 0.5063, 0.9836, 0.9661], ["O", 0.7351, 0.0082, 0.8449], ["In", 0.3255, 0.3486, 0.6552], ["O", 0.6676, 0.8337, 0.6285], ["O", 0.6736, 0.3406, 0.6282], ["O", 0.161, 0.1329, 0.6775], ["O", 0.4106, 0.3209, 0.737], ["O", 0.6284, 0.1244, 0.9172], ["O", 0.3252, 0.6725, 0.9657], ["O", 0.2165, 0.6801, 0.6824], ["O", 0.445, 0.8347, 0.74], ["O", 0.8879, 0.789, 0.7948], ["O", 0.3396, 0.5089, 0.9011], ["O", 0.0134, 0.8171, 0.6806], ["O", 0.1774, 0.6903, 0.9106], ["O", 0.7895, 0.1402, 0.729], ["In", 0.6838, 0.6808, 0.7725], ["Nb", 0.7882, 0.3297, 0.9282], ["O", 0.7824, 0.2483, 0.8087], ["O", 0.3476, 0.6893, 0.854], ["O", 0.4723, 0.8225, 0.9111], ["O", 0.927, 0.4544, 0.7624], ["O", 0.1446, 0.7695, 0.7454], ["Nb", 0.8883, 0.0258, 0.7236], ["In", 0.3736, 0.6655, 0.7093], ["In", 0.5775, 0.468, 0.7103], ["O", 0.7908, 0.9743, 0.9197], ["O", 0.0065, 0.9833, 0.6269], ["O", 0.998, 0.9969, 0.964], ["O", 0.4689, 0.5636, 0.6862], ["O", 0.641, 0.3955, 0.7853], ["In", 0.2801, 0.1211, 0.713], ["O", 0.1632, 0.8392, 0.9647], ["O", 0.8129, 0.1575, 0.9637], ["O", 0.4519, 0.5433, 0.7786], ["Nb", 0.1957, 0.0205, 0.9333], ["Nb", 0.3218, 0.8096, 0.6552], ["Nb", 0.8239, 0.9259, 0.8253], ["O", 0.4386, 0.3073, 0.893], ["O", 0.3098, 0.9835, 0.673], ["O", 0.018, 0.8341, 0.9205], ["O", 0.9387, 0.8661, 0.8482]]}, "definitions": "The barrier for holes is the channel's valence edge less the insulator's, and that for electrons is the insulator's conduction edge less the channel's. By our own rule, the glass's valence edge passes over one filled level for every 20 anions, which in oxides usually puts it 0.2 to 0.7 eV under the highest, and with nitrogen can put it further. Its conduction edge passes over up to as many empty levels that are spread over fewer than ten atoms.", "run_times": ["r²SCAN and HSE06 on the channel's crystal (8 atoms): 8 s on 16 vCPUs (Intel Xeon).", "melt, quench and vibrations of the glass with PET-MAD, 6 runs (110 atoms): 2,254 to 3,776 s each on 4 vCPUs (AMD EPYC).", "r²SCAN relaxation of the glass in the DFT code, 6 runs (110 atoms): 242 to 1,041 s each on 16 vCPUs (Intel Xeon).", "levels of the glass in the DFT code, once with HSE06 and twice with dielectric-dependent PBE0, 6 runs (110 atoms): 307 to 687 s each on 16 vCPUs (AMD EPYC, Intel Xeon).", "melt and quench of the insulator on the channel with PET-MAD, 10 runs (279 atoms): 1,033 to 1,771 s each on 16 vCPUs (AMD EPYC, Intel Xeon).", "r²SCAN relaxation of the stack in the DFT code, 10 runs (375 atoms): 242 to 481 s each on 16 vCPUs (Intel Xeon)."]}